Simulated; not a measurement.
{"formula": "LaMg9Al2", "space_group": "I4_1/amd", "property": "Bader charges", "method": {"name": "r²SCAN, with Bader's analysis of the density", "program": "our DFT code", "known_error": "In our tests on over 100 crystals, our DFT code's and VASP's mean charges of an element differed by 0.01 e in the median, and by about 0.3 e at most, in perchlorates, where our DFT code's match a calculation with all the electrons."}, "notes": ["A Bader charge is not an oxidation state: in a salt it's usually smaller, and in an alloy it also counts how the atoms share the space.", "Our own script averages the atoms' charges, and gives any maximum of the density on a bond between two like atoms of a non-metal or metalloid to those atoms.", "Electrons between the atoms, as in an electride, count as an atom's unless the density has a maximum there."], "caution": "Some of these results are doubtful; see the notes after them.", "values": {"mean_charges_e": {"La": 1.18, "Mg": null, "Al": -4.08}, "mean_basin_volumes_Å3": {"La": 30.7, "Mg": 12.4, "Al": 58.0}, "electrons_outside_the_atoms_per_formula_unit": null}, "structure": {"origin_choice": 2, "cell": {"a": 11.997, "c": 7.695}, "sites": [["La", "4a", 0, 0.75, 0.125], ["Mg", "4b", 0, 0.25, 0.375], ["Mg", "32i", 0.1223, 0.0494, 0.1811], ["Al", "8d", 0, 0, 0.5]], "relaxed_in": "r²SCAN", "starting_structure": "a calculated one from the Alexandria database"}, "ground_state": {"method": "r²SCAN", "program": "our DFT code", "energy_above_hull_meV_per_atom": 61, "magnetic_order": "none"}, "notes_on_the_results": {"notes": ["The density has maxima away from the nuclei, whose 1.85 electrons per formula unit belong to no atom.", "Some are so faint that a small change of the density could remove them. Mg has +0.98 e with them and about +0.78 without, so its charge is not settled.", "The basins leave out 7% of the cell, where the density is under 0.001 electrons per bohr³ or belongs to no atom."]}, "run_times": {"this_property": ["Our DFT code, r²SCAN single point with Bader charges (24 atoms, 160 k-points): 23 s on 16 vCPUs (AMD EPYC)."]}}